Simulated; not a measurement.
{"formula": "BiSnBS4", "space_group": "P2_1", "property": "effective masses", "method": {"name": "r²SCAN+rVV10 without spin–orbit coupling or phonons, as the bare bands' conductivity masses, averaged over each edge's carriers at 300 K", "program": "The DFT code and BoltzTraP2 26.3.1", "known_error": "Without spin–orbit coupling, masses in compounds of Tl, Pb, Bi, Po or At can be far off, and in our tests on two lead chalcogenides were about four times the measured ones or more."}, "notes": ["A carrier's mass is the harmonic mean over directions.", "The distance to the next band is the least at one k-point, among the states within 0.1 eV of the edge.", "Spin–orbit coupling on its heavy atoms can change the masses markedly.", "Coordinates of k are in the reciprocal axes of the conventional cell.", "The remaining notes are on the crystal's structure and ground state.", "Without spin–orbit coupling, the gap in r²SCAN+rVV10 of a compound of Pb, Bi or Po can be far wider than the real one, as it is in PbTe and Bi₂Te₃.", "With spin–orbit coupling a gap in r²SCAN+rVV10 is usually too narrow, so it needn't be nearer the real one than the gap without."], "values": {"electron_mass_mₑ": 0.55, "electron_masses_by_direction_mₑ": {"at 3° from the normal to the ab plane": 0.41, "along b": 0.45, "at 3° from a": 1.3}, "electron_density_of_states_mass_mₑ": 0.95, "effective_density_of_conduction_states_at_300_K_per_cm3": 2.3e+19, "conduction_bottom_at": "near k = (0.13, 0, −0.2)", "distance_to_the_next_conduction_band_eV": 0.4, "hole_mass_mₑ": 1.3, "hole_masses_by_direction_mₑ": {"at 3° from a": 0.65, "along b": 2.1, "at 3° from the normal to the ab plane": 4.5}, "hole_density_of_states_mass_mₑ": 2.2, "effective_density_of_valence_states_at_300_K_per_cm3": 8e+19, "valence_top_at": "near k = (0.49, 0, −0.39)", "distance_to_the_next_valence_band_eV": 0.38}, "structure": {"cell": {"a": 5.979, "b": 6.267, "c": 9.124, "beta": 107.63}, "sites": [["Bi", "2a", 0.1919, 0, 0.355], ["Sn", "2a", 0.2301, 0.0724, 0.9426], ["B", "2a", 0.3468, 0.4963, 0.3032], ["S", "2a", 0.0651, 0.4929, 0.3398], ["S", "2a", 0.0967, 0.4801, 0.9218], ["S", "2a", 0.4931, 0.251, 0.2826], ["S", "2a", 0.5035, 0.7403, 0.2988]], "relaxed_in": "r²SCAN+rVV10", "starting_structure": "a guess, made by putting other elements into another crystal's structure, and relaxing or resizing it with learned potentials"}, "ground_state": {"method": "r²SCAN+rVV10", "program": "dft", "energy_above_hull_meV_per_atom": 0, "magnetic_order": "none"}, "run_times": {"this_property": ["r²SCAN+rVV10 single point with band energies, 6 runs (14 atoms, 30 k-points): from 13 s (bands at 63 k-points) to 33 s (bands at 255 k-points) on 16 vCPUs (AMD EPYC), summing to 2.5 min.", "r²SCAN+rVV10 single point with band energies (14 atoms, 30 k-points, bands at 2 k-points): 13 s on 4 vCPUs (AMD EPYC).", "BoltzTraP2, band interpolation and Boltzmann transport (14 atoms, 4 bands, 656 irreducible k-points): 34 s on 4 vCPUs (AMD EPYC).", "Together these used 43 vCPU-minutes."]}}